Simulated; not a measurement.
{"series": "Ions by the loss of OMe from TiCl(OMe)ₙ, in the gas", "what_changes": "the number of OMe ligands, n", "about": "These values are gathered from the members' own records, and the series may have further members that aren't given here. A pair of members is compared in the methods that have both. The methods disagree on it if two put it in opposite orders, each by more than any stated margin, and it's otherwise too close to tell if one is within that margin. Signs are counted likewise. A percentage is null where the mean size is within the margin. Agreement between methods doesn't show that they're right.", "quantities": [{"quantity": "the threshold at 0 K of dissociative attachment, with the electron on what is lost, in eV", "methods_and_checks": ["A threshold is the least energy that an electron has to bring for the parts at rest, with no barrier or resonance calculated, and a negative one means that the step gives out energy. Single points in PySCF, in a triple-zeta basis with diffuse functions (quadruple zeta for CCSD(T)), on ωB97X-D3(BJ) structures, with a shared spin–orbit shift and, unless the value is vertical, zero-point energy. A member may never have been made. Each ion has the lowest form that any start reached. Other isomers weren't searched for, and may lie lower. Thresholds of attachment aren't checked against measurements."], "members": [{"member": "e⁻ + TiCl(OMe) → TiCl + OCH3⁻", "ωB97M-V": 3.28, "PBE0-D3(BJ)": 3.25, "r²SCAN-D4": 3.29, "B2GP-PLYP-D3(BJ)": 3.45, "CCSD(T)": 3.57}, {"member": "e⁻ + TiCl(OMe)2 → TiCl(OMe) + OCH3⁻", "ωB97M-V": 3.04, "PBE0-D3(BJ)": 3.05, "r²SCAN-D4": 3.17, "B2GP-PLYP-D3(BJ)": 3.15, "CCSD(T)": 3.28}, {"member": "e⁻ + TiCl(OMe)3 → TiCl(OMe)2 + OCH3⁻", "ωB97M-V": 2.34, "PBE0-D3(BJ)": 2.45, "r²SCAN-D4": 2.7, "B2GP-PLYP-D3(BJ)": 2.66}], "agreement": {"margin": 0.05, "all methods": {"on_each_member's_sign": {"agree": 3, "disagree": 0}, "on_each_pair's_order": {"agree": 3, "disagree": 0}}, "PBE0-D3(BJ) against ωB97M-V": {"on_each_member's_sign": {"agree": 3, "disagree": 0}, "on_each_pair's_order": {"agree": 3, "disagree": 0}, "mean_difference": 0.03, "mean_absolute_difference_as_percent_of_the_mean_size": 1.7, "mean_absolute_difference_in_changes_between_members_as_percent_of_their_mean_size": 14.9}, "r²SCAN-D4 against ωB97M-V": {"on_each_member's_sign": {"agree": 3, "disagree": 0}, "on_each_pair's_order": {"agree": 3, "disagree": 0}, "mean_difference": 0.167, "mean_absolute_difference_as_percent_of_the_mean_size": 5.8, "mean_absolute_difference_in_changes_between_members_as_percent_of_their_mean_size": 37.2}, "B2GP-PLYP-D3(BJ) against ωB97M-V": {"on_each_member's_sign": {"agree": 3, "disagree": 0}, "on_each_pair's_order": {"agree": 3, "disagree": 0}, "mean_difference": 0.2, "mean_absolute_difference_as_percent_of_the_mean_size": 6.9, "mean_absolute_difference_in_changes_between_members_as_percent_of_their_mean_size": 22.3}, "CCSD(T) against ωB97M-V": {"on_each_member's_sign": {"agree": 2, "disagree": 0}, "on_each_pair's_order": {"agree": 1, "disagree": 0}, "mean_difference": 0.265, "mean_absolute_difference_as_percent_of_the_mean_size": 8.4, "mean_absolute_difference_in_changes_between_members_as_percent_of_their_mean_size": 20.8}}}, {"quantity": "the threshold at 0 K of dissociative ionisation, in eV", "methods_and_checks": ["A threshold is the least energy that an electron has to bring for the parts at rest, with no barrier or resonance calculated, and a negative one means that the step gives out energy. Single points in PySCF, in a triple-zeta basis with diffuse functions (quadruple zeta for CCSD(T)), on ωB97X-D3(BJ) structures, with a shared spin–orbit shift and, unless the value is vertical, zero-point energy. A member may never have been made. Each ion has the lowest form that any start reached. Other isomers weren't searched for, and may lie lower. The check that follows covers only the members that are marked as within it. On 16 measured thresholds of dissociative ionisation (of halomethanes, three hydrides and three carbonyls), ωB97M-V is off by a mean of 0.25 eV (2.1%), which passes the limit of 3% that was set beforehand, as do its trends."], "members": [{"member": "e⁻ + TiCl(OMe) → TiCl⁺ + OCH3 + 2 e⁻", "note": "ωB97M-V is 0.46 eV from CCSD(T) for this value, so the main value is unsure.", "ωB97M-V": 11.66, "PBE0-D3(BJ)": 11.69, "r²SCAN-D4": 11.86, "B2GP-PLYP-D3(BJ)": 11.91, "CCSD(T)": 12.11}, {"member": "e⁻ + TiCl(OMe)2 → TiCl(OMe)⁺ + OCH3 + 2 e⁻", "note": "ωB97M-V is 0.35 eV from CCSD(T) for this value, so the main value is unsure.", "ωB97M-V": 11.65, "PBE0-D3(BJ)": 11.56, "r²SCAN-D4": 11.62, "B2GP-PLYP-D3(BJ)": 11.76, "CCSD(T)": 12.0}, {"member": "e⁻ + TiCl(OMe)3 → TiCl(OMe)2⁺ + OCH3 + 2 e⁻", "ωB97M-V": 11.32, "PBE0-D3(BJ)": 11.18, "r²SCAN-D4": 11.18, "B2GP-PLYP-D3(BJ)": 11.31}], "agreement": {"margin": 0.05, "all methods": {"on_each_member's_sign": {"agree": 3, "disagree": 0}, "on_each_pair's_order": {"agree": 2, "disagree": 0, "too_close_to_tell": 1}}, "PBE0-D3(BJ) against ωB97M-V": {"on_each_member's_sign": {"agree": 3, "disagree": 0}, "on_each_pair's_order": {"agree": 2, "disagree": 0, "too_close_to_tell": 1}, "mean_difference": -0.0667, "mean_absolute_difference_as_percent_of_the_mean_size": 0.8, "mean_absolute_difference_in_changes_between_members_as_percent_of_their_mean_size": 50.0}, "r²SCAN-D4 against ωB97M-V": {"on_each_member's_sign": {"agree": 3, "disagree": 0}, "on_each_pair's_order": {"agree": 2, "disagree": 0, "too_close_to_tell": 1}, "mean_difference": 0.01, "mean_absolute_difference_as_percent_of_the_mean_size": 1.1, "mean_absolute_difference_in_changes_between_members_as_percent_of_their_mean_size": 100.0}, "B2GP-PLYP-D3(BJ) against ωB97M-V": {"on_each_member's_sign": {"agree": 3, "disagree": 0}, "on_each_pair's_order": {"agree": 2, "disagree": 0, "too_close_to_tell": 1}, "mean_difference": 0.117, "mean_absolute_difference_as_percent_of_the_mean_size": 1.1, "mean_absolute_difference_in_changes_between_members_as_percent_of_their_mean_size": 76.5}, "CCSD(T) against ωB97M-V": {"on_each_member's_sign": {"agree": 2, "disagree": 0}, "on_each_pair's_order": {"agree": 0, "disagree": 0, "too_close_to_tell": 1}, "mean_difference": 0.4, "mean_absolute_difference_as_percent_of_the_mean_size": 3.4, "mean_absolute_difference_in_changes_between_members_as_percent_of_their_mean_size": null}}}, {"quantity": "the threshold at 0 K of dissociative attachment, with the electron on what remains, in eV", "methods_and_checks": ["A threshold is the least energy that an electron has to bring for the parts at rest, with no barrier or resonance calculated, and a negative one means that the step gives out energy. Single points in PySCF, in a triple-zeta basis with diffuse functions (quadruple zeta for CCSD(T)), on ωB97X-D3(BJ) structures, with a shared spin–orbit shift and, unless the value is vertical, zero-point energy. A member may never have been made. Each ion has the lowest form that any start reached. Other isomers weren't searched for, and may lie lower. Thresholds of attachment aren't checked against measurements."], "members": [{"member": "e⁻ + TiCl(OMe) → TiCl⁻ + OCH3", "ωB97M-V": 3.58, "PBE0-D3(BJ)": 3.65, "r²SCAN-D4": 3.8, "B2GP-PLYP-D3(BJ)": 3.82, "CCSD(T)": 3.82}, {"member": "e⁻ + TiCl(OMe)2 → TiCl(OMe)⁻ + OCH3", "note": "ωB97M-V is 0.35 eV from CCSD(T) for this value, so the main value is unsure. In the reference determinant of B2GP-PLYP-D3(BJ), TiCl(OMe)⁻ is a mixture of spins (⟨S²⟩ is 0.99, against 0.75 for a pure doublet), which makes B2GP-PLYP-D3(BJ) less sure.", "ωB97M-V": 3.55, "PBE0-D3(BJ)": 3.73, "r²SCAN-D4": 3.86, "B2GP-PLYP-D3(BJ)": 3.9, "CCSD(T)": 3.9}, {"member": "e⁻ + TiCl(OMe)3 → TiCl(OMe)2⁻ + OCH3", "note": "The methods disagree on the spin of TiCl(OMe)2⁻: in CCSD(T) the singlet, at the neutral's structure, is 0.08 eV below the relaxed triplet that is given, in electronic energy. The singlet of TiCl(OMe)2⁻ lies too close to its triplet to be sure of its spin.", "ωB97M-V": 3.18, "PBE0-D3(BJ)": 3.25, "r²SCAN-D4": 3.64, "B2GP-PLYP-D3(BJ)": 3.7}], "agreement": {"margin": 0.05, "all methods": {"on_each_member's_sign": {"agree": 3, "disagree": 0}, "on_each_pair's_order": {"agree": 2, "disagree": 0, "too_close_to_tell": 1}}, "PBE0-D3(BJ) against ωB97M-V": {"on_each_member's_sign": {"agree": 3, "disagree": 0}, "on_each_pair's_order": {"agree": 2, "disagree": 0, "too_close_to_tell": 1}, "mean_difference": 0.107, "mean_absolute_difference_as_percent_of_the_mean_size": 3.1, "mean_absolute_difference_in_changes_between_members_as_percent_of_their_mean_size": 27.5}, "r²SCAN-D4 against ωB97M-V": {"on_each_member's_sign": {"agree": 3, "disagree": 0}, "on_each_pair's_order": {"agree": 2, "disagree": 0, "too_close_to_tell": 1}, "mean_difference": 0.33, "mean_absolute_difference_as_percent_of_the_mean_size": 9.6, "mean_absolute_difference_in_changes_between_members_as_percent_of_their_mean_size": 60.0}, "B2GP-PLYP-D3(BJ) against ωB97M-V": {"on_each_member's_sign": {"agree": 3, "disagree": 0}, "on_each_pair's_order": {"agree": 2, "disagree": 0, "too_close_to_tell": 1}, "mean_difference": 0.37, "mean_absolute_difference_as_percent_of_the_mean_size": 10.8, "mean_absolute_difference_in_changes_between_members_as_percent_of_their_mean_size": 70.0}, "CCSD(T) against ωB97M-V": {"on_each_member's_sign": {"agree": 2, "disagree": 0}, "on_each_pair's_order": {"agree": 0, "disagree": 0, "too_close_to_tell": 1}, "mean_difference": 0.295, "mean_absolute_difference_as_percent_of_the_mean_size": 8.3, "mean_absolute_difference_in_changes_between_members_as_percent_of_their_mean_size": null}}}]}